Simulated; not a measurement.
{"step": "Si3H8* → SiH3SiHSiH3* + H*", "covered_by": "CH3CH(CH3)O*, 6 in the cell, or 4.4 a nm²", "face": "C54-TiSi₂(111)", "about": "Part of a network of reactions for the thermal atomic layer deposition of TiSi2 on itself. The slab was cut from the crystal at rev-vdW-DF2's lattice (a = 4.805, b = 8.267, c = 8.541 Å), and is 6.9 Å thick, with its lowest 42% of atoms held and Si outermost. In rev-vdW-DF2 it had the lowest surface energy of 26 endings of 9 low-index faces that aren't polar, each in its smallest cell, at chemical potentials midway between those of the film's equilibria with its two neighbouring solids. In rev-vdW-DF2's tests of this slab with Cl, CO and an adatom, a finer k-mesh than the energies' moved an energy of adsorption by up to 0.01 eV (1.1%), a wider cell (where the site was the same) by 0.006 eV (0.5%), and more held layers by 0.04 eV (3.5%), where the percentages are of those energies' mean size. The film is taken to be this form of the crystal, though it may grow in another, or be amorphous.", "method": "Plane-wave PAW DFT in our DFT code. rev-vdW-DF2 made the structures and vibrations, from starts that learned potentials proposed, and r²SCAN+rVV10, optB88-vdW and RPBE are single points on those structures. optB88-vdW is close kin to rev-vdW-DF2, so their agreement shows little. RPBE has no dispersion, so it binds large fragments too weakly, to the slab and to each other. A star marks what is adsorbed. Energies are electronic, with no zero-point energy unless they say so. PET-MAD ran with D3 dispersion. The slab is Ti24Si48, with its lowest 30 atoms held, in a cell of 1.36 nm² by 27.5 Å, with a dipole correction. Its k-mesh is 2×2 shifted for structures and 3×3 for energies, which are extrapolated from a Gaussian smearing of 0.2 eV. Each energy had a search for lower electronic states. rev-vdW-DF2's also tested for a magnet, and the other methods have spin only where it found one. In a bond or a structure the slab's atoms are marked (s) and the layer's (l), and z is from the slab's highest atom under the layer alone. Atoms count as bonded within 1.22 times the sum of their covalent radii plus 0.1 Å, and hollows of different stacking aren't told apart. Wavenumbers are with the slab held still, so by the reduced mass the stretch of a bond to one of its atoms is too low, by up to about half where that atom is much the lighter. The layer is held still too, so the stretch of a heavy atom's bond to one of its light atoms can be several times too low. The layer's copies are spectators, and whatever the equation names is added to them. Every structure has that same count, which stay whole on the slab but are arranged anew, and its energy is taken against the layer alone, as its own search arranged it, which needn't be the lowest way. What is added can squeeze the spectators into the rest of a small cell, which can cost more than on a wide face at this coverage. Only a metal atom that is added, bare or in a complex, may bond to spectators, and not if one of its ligands is their like. Any other bond to one counts as another species, and so as another step. Whether such a layer would form, or last at a process's temperature, isn't tested here. Each reactant and product is at its lowest found, in a cell of its own with the whole layer. But Si3H8* was sought by landing the free molecule, so a lower form may lie behind a barrier. A path may pass through such a form, and the values still count from the given one.", "the_layer_alone_in_rev-vdW-DF2": {"copies_by_their_bonds": {"O to 1 Si": 3, "O to 1 Si and 1 Ti": 3}, "it_rebuilds_the_face": "It moves atoms of the slab by up to about 1.1 Å."}, "search": "The learned potential PET-MAD began 18 scans and 40 guesses with the bonds half made, tried tops in 64 further arrangements of the spectators, and refined the lowest. A further search put DFT's top on the clean face among the spectators. DFT tried only the lowest few paths, and a lower one may exist. Moves between sites, of the spectators too, are taken to be faster than the step.", "known_errors": ["Against 15 barriers of small molecules on Ru, Rh, Ir and NiAl, derived from measurements (three are those of functionals that match molecular beams, one of them RPBE), the mean absolute error was 0.41 eV (46% of the mean size) in rev-vdW-DF2, 0.50 (55%) in r²SCAN+rVV10, 0.35 (39%) in optB88-vdW and 0.16 (18%) in RPBE. On average rev-vdW-DF2 put the 7 from the gas 0.56 eV (77%) too low, the 5 splittings on the surface 0.29 eV (31%) too low and the 3 recombinations 0.28 eV (22%) too high. In rev-vdW-DF2, 29 differences between them of over 0.2 eV (0.87 on average) were 58% off, and 86% had the right sign. So rev-vdW-DF2 missed our pass mark (0.2 eV and 25%, with differences under 50% off and 85% right in sign). RPBE met it. Trends between faces are barely tested. No measured case had a halogen, a precursor or a large ligand, or was on Mo or a silicide.", "That check is of clean faces. Among spectators only two values were checked, water's binding among O on Ru and CO's barrier to burning among O on Rh (with 0.44 of a layer, against the measured 0.5), and the mean absolute error was 0.18 eV (20% of the mean size) in rev-vdW-DF2, 0.33 (37%) in r²SCAN+rVV10, 0.18 (21%) in optB88-vdW and 0.27 (30%) in RPBE. These are too few for a pass.", "A lower arrangement may exist. A fragment that is no step's reactant has seldom had such a start.", "Of 161 random states and tops on covered faces, a search twice as long from another seed found one lower by over 0.1 eV for 29 (18%), by 1.12 eV at most, and only a higher one for 25. It found one for 1 of the 2 that had none.", "In 14 random cases with no spin in the narrower cells, VASP's r²SCAN+rVV10 gave the saddles' heights over their two ends within 0.008 eV of this program's on average (1.0% of their mean size), and 0.04 eV at worst."], "outcome": "The top is a saddle that was converged on DFT's forces, with a negative curvature along its mode. DFT relaxations from its two sides gave the structures before and after it. Those could stop at 0.05 eV/Å, so either may be a shelf and no true minimum.", "top_above_the_reactants_eV": {"covered": {"r²SCAN+rVV10": 1.82, "optB88-vdW": 2.22, "RPBE": 3.21}, "clean": {"rev-vdW-DF2": 0.07, "r²SCAN+rVV10": 0.06, "optB88-vdW": 0.0, "RPBE": -0.18}}, "top_above_the_free_molecule_eV": {"covered": {"r²SCAN+rVV10": 1.5, "optB88-vdW": 1.72, "RPBE": 3.4, "signs": "agree"}, "clean": {"rev-vdW-DF2": -0.74, "r²SCAN+rVV10": -0.76, "optB88-vdW": -0.71, "RPBE": 0.25}}, "top_above_the_products_eV": {"covered": {"r²SCAN+rVV10": 1.01, "optB88-vdW": 0.85, "RPBE": 0.35}, "clean": {"rev-vdW-DF2": 0.42, "r²SCAN+rVV10": 0.4, "optB88-vdW": 0.43, "RPBE": 0.32}}, "reaction_energy_eV": {"covered": {"rev-vdW-DF2": 0.87, "r²SCAN+rVV10": 0.8, "optB88-vdW": 1.37, "RPBE": 2.86, "range": "2.06 eV, 140% of their mean size (0.57 eV without RPBE)", "signs": "agree"}, "clean": {"rev-vdW-DF2": -0.36, "r²SCAN+rVV10": -0.34, "optB88-vdW": -0.44, "RPBE": -0.49}}, "rise_of_the_top_from_the_clean_face_eV": {"r²SCAN+rVV10": 2.26, "optB88-vdW": 2.43, "RPBE": 3.15, "signs": "agree"}, "rates": {"about": "By transition-state theory, at kT/h over the highest in free energy of the top and the two sides, with no tunnelling, diffusion or count of equivalent paths. Where two fragments meet, a constant is per site, and is to be multiplied by both coverages. The adsorbate's atoms vibrate harmonically on a rigid slab, with imaginary modes and those under 50 cm⁻¹ raised to that, which understates the entropy of what is loosely bound. They leave out the layer's own vibrations and the entropy of its arrangements.", "°C": [200, 300, 400], "forward": {"rev-vdW-DF2_zero_point_change_to_the_top_eV": -0.04, "rev-vdW-DF2_prefactor_over_the_top_at_300_°C_per_s": "3.7e+09", "log10_rate_constant_per_s": {"rev-vdW-DF2": [-11.4, -7.8, -5.2], "r²SCAN+rVV10": [-9.3, -6.0, -3.7], "optB88-vdW": [-13.5, -9.6, -6.7], "RPBE": [-24.1, -18.3, -14.2], "range": [14.8, 12.3, 10.5], "range_without_RPBE": [4.2, 3.6, 3.0]}}, "backward": {"rev-vdW-DF2_zero_point_change_to_the_top_eV": 0.0, "rev-vdW-DF2_prefactor_over_the_top_at_300_°C_per_s": "3.2e+13", "log10_rate_constant_per_s": {"rev-vdW-DF2": [1.2, 3.4, 5.0], "r²SCAN+rVV10": [2.6, 4.6, 6.0], "optB88-vdW": [4.4, 6.0, 7.2], "RPBE": [9.7, 10.4, 11.0], "range": [8.5, 7.0, 6.0], "range_without_RPBE": [3.2, 2.6, 2.2]}}, "from_the_gas": {"about": "Of an ideal gas that is trapped at every collision, and then either leaves or takes this step, on 15 sites a nm². It assumes a free way to where the path begins, which may be a ready hole in the layer, so the real chance may be orders of magnitude lower.", "collisions_per_site_and_s_at_10_Pa": [8400.0, 7600.0, 7000.0], "log10_chance_per_collision_if_the_way_in_is_free": {"rev-vdW-DF2": [-24.5, -21.3, -19.0], "r²SCAN+rVV10": [-22.6, -19.7, -17.7], "optB88-vdW": [-25.0, -21.7, -19.4], "RPBE": [-42.8, -36.4, -31.9], "range": [20.2, 16.7, 14.2], "range_without_RPBE": [2.4, 2.0, 1.7]}}}, "in_rev-vdW-DF2": {"apart": {"Si3H8*": "it lies clear of the slab", "H*": "H to 1 Si and 1 Ti", "SiH3SiHSiH3*": "Si to 1 Ti; H to 1 Ti (×3); Si to 2 Si and 3 Ti; Si to 2 Si and 1 Ti"}, "along_the_path": {"before": {"eV_against_the_top_on_the_structures_mesh": -0.05, "bonded": "Si to 2 Si and 1 Ti; H to 1 Ti (×2); Si to 1 Si and 1 Ti"}, "top": {"eV_against_the_top_on_the_structures_mesh": 0.0, "parting_Si5–H7_Å": 2.04, "bonded": "Si to 2 Si and 1 Ti; H to 1 Ti (×2); Si to 1 Si and 1 Ti"}, "after": {"eV_against_the_top_on_the_structures_mesh": -0.47, "parting_Si5–H7_Å": 3.56, "bonded": "Si to 2 Si and 1 Ti; H to 1 Ti (×2); H to 1 Si and 2 Ti; Si to 1 Si and 1 Ti"}}, "at_the_top": {"bonds_to_the_slab_Å": {"Si5–Si(s)": [2.53, 2.57], "Si5–Ti(s)": [2.62], "H7–Ti(s)": [1.82], "Si8–Si(s)": [2.4], "Si8–Ti(s)": [2.73], "H11–Ti(s)": [1.83]}, "own_bonds_Å": {"Si1–H2": 1.49, "Si1–H3": 1.5, "Si1–H4": 1.5, "Si1–Si5": 2.38, "Si5–H6": 1.48, "Si5–Si8": 2.57, "Si8–H9": 1.5, "Si8–H10": 1.49, "Si8–H11": 1.64}, "bader_charge_e": -0.69, "bader_charges_e": {"Si1": 1.89, "Si5": 0.65, "Si8": 1.58}, "work_function_eV": {"the_layer_alone": 3.34, "with_it": 3.72}, "wavenumbers_cm-1": "449i 110 119 134 155 176 218 268 304 317 357 394 409 470 499 532 570 687 724 765 834 862 910 947 1262 1407 1511 2080 2105 2131 2188 2198 2220", "to_the_nearest_spectators_Å": ["H10–H(l) 1.97", "H3–H(l) 2.11", "H6–O(l) 2.16"], "structure_Å": "Si1 0.00 0.00 2.61; H2 0.83 1.18 2.26; H3 0.80 -0.87 3.53; H4 -1.17 0.45 3.43; Si5 -0.96 -1.21 0.80; H6 -1.74 -2.09 1.70; H7 0.06 -2.81 0.05; Si8 -2.60 0.77 0.78; H9 -3.43 0.17 1.89; H10 -1.74 1.82 1.37; H11 -3.90 1.60 0.25; Ti(s) -0.68 -2.34 -1.55; Si(s) -1.86 -0.08 -1.33; Si(s) 0.70 -0.12 -0.77; Ti(s) -3.75 1.53 -1.57; H(l) -0.53 3.37 1.51; H(l) 0.24 -2.89 3.80; O(l) -2.60 -4.04 1.36"}}, "notes": ["Si3H8* is bound differently on the clean face (Si to 1 Si and 1 Ti; H to 1 Si and 1 Ti; H to 1 Ti), so the two faces' values are of unlike states.", "On the clean face, the Si–H distance is already 1.94 Å in the minimum before the saddle, which is past what counts as a bond.", "Where a top lies below the reactants or the products, the barrier is only the rise to the higher of those.", "In RPBE the reactant lies above the free molecule at this structure, so barriers and rates from that state mean little there."], "doubts": ["Some of these results are doubtful; see the notes after them."], "notes_on_the_results": {"doubts": ["Si3H8*, with the layer, moves an atom of the slab by about 1.12 Å, so it doesn't simply lie on the face as that was cut.", "In rev-vdW-DF2 1 of 6 starts of Si3H8* didn't stay as they were.", "On PET-MAD 29 of 112 starts of Si3H8* broke up, so it may split where it reaches the slab, as most of those starts put it in a ready hole in the layer. Its state is only the lowest that stayed whole.", "In rev-vdW-DF2 2 of 5 starts of Si3H8* on the clean face didn't stay as they were. The lowest of those became SiH3SiHSiH3* + H*, 0.03 eV above the given state, which may be short-lived.", "On PET-MAD 20 of 112 starts of Si3H8* on the clean face broke up, so it may split as it lands. Its state is only the lowest that stayed whole.", "H*, with the layer, moves an atom of the slab by about 1.46 Å, so it doesn't simply lie on the face as that was cut.", "SiH3SiHSiH3*, with the layer, moves an atom of the slab by about 1.25 Å, so it doesn't simply lie on the face as that was cut.", "In rev-vdW-DF2 1 of 5 starts of SiH3SiHSiH3* didn't stay as they were. The lowest of those became SiH3SiHSiH2* + H*, 0.45 eV below the given state, which may be short-lived.", "The top, with the layer, moves an atom of the slab by about 1.65 Å, so it doesn't simply lie on the face as that was cut."]}, "run_times": ["a search for a fragment's layers with the learned potential PET-MAD (204 atoms): 7,792 s on 16 vCPUs (AMD EPYC).", "anneals by molecular dynamics, and relaxations with a learned potential, and not DFT (138 atoms): 134 s on one shared H100.", "relaxations with a learned potential, and not DFT (138 atoms): 3 s on one shared H100.", "rev-vdW-DF2 relaxation of a slab in our DFT code, 5 runs (138 atoms): 222 to 475 s each on 16 vCPUs (AMD EPYC, Intel Xeon).", "rev-vdW-DF2 single point on a slab in our DFT code, with a search for lower electronic states, 4 runs (138 to 149 atoms): 39 to 706 s each on 16 vCPUs (AMD EPYC, Intel Xeon).", "a search for a fragment's poses with the learned potential PET-MAD (83 atoms): 1,193 s on 16 vCPUs (AMD EPYC).", "a search for a step's saddles with the learned potential PET-MAD, 3 runs (83 to 149 atoms): 1,326 to 4,901 s each on 16 vCPUs (AMD EPYC, Intel Xeon).", "a search for a fragment's poses among spectators with the learned potential PET-MAD (149 atoms): 3,131 s on 16 vCPUs (Intel Xeon).", "rev-vdW-DF2 search for a saddle and its ends in our DFT code, with the learned potential PET-MAD choosing the steps, 2 runs (149 atoms): 568 to 879 s each on 16 vCPUs (AMD EPYC).", "r²SCAN+rVV10 single point on a slab in our DFT code, with a search for lower electronic states, 2 runs (138 to 149 atoms): 131 to 206 s each on 16 vCPUs (AMD EPYC).", "optB88-vdW single point on a slab in our DFT code, with a search for lower electronic states, 2 runs (138 to 149 atoms): 81 to 116 s each on 16 vCPUs (Intel Xeon).", "RPBE single point on a slab in our DFT code, with a search for lower electronic states, 2 runs (138 to 149 atoms): 50 to 66 s each on 16 vCPUs (AMD EPYC, Intel Xeon).", "rev-vdW-DF2 force constants of an adsorbate by finite differences in our DFT code, 2 runs (149 atoms): 357 to 630 s each on 16 vCPUs (AMD EPYC)."]}